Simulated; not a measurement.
{"material": "amorphous Ta₆₀Nb₃₀Y₁₀ oxide", "nominal_atomic_percent": {"Nb": 8.82, "O": 70.59, "Ta": 17.65, "Y": 2.94}, "how_its_cells_were_made": "The learned potential PET-MAD-S 1.6 cooled 6 melts of about 102 atoms (starting temperature 4300 to 4500 K) at 96 to 99 K/ps, with its pressure corrected to DFT's, to 45% of their starting temperature, and then to 300 K in a few ps. VASP, in r²SCAN+rVV10 without spin, then relaxed each glass's atoms and volume at 0 K. Springs kept the hot anions from pairing. So fast a quench leaves more disorder than a real glass has, and the composition may really crystallise or unmix.", "cell": "Number 5 of 6. One cell's values scatter about the glass's.", "atoms_in_the_cell": {"Nb": 9, "O": 72, "Ta": 18, "Y": 3}, "structure": {"method": "A learned potential's quench, last relaxed in r²SCAN+rVV10 by our DFT code.", "cubic_cell_side_angstrom": 11.316, "positions_angstrom": {"Nb": [[0.66, 2.66, 10.2], [7.8, 1.0, 3.02], [1.07, 5.87, 8.2], [9.96, 10.62, 6.52], [6.0, 5.17, 1.67], [2.03, 3.11, 7.16], [5.31, 1.99, 0.06], [1.04, 0.81, 4.46], [8.63, 9.59, 9.19]], "O": [[9.52, 5.57, 3.94], [4.12, 2.18, 1.61], [3.32, 6.33, 4.32], [2.72, 4.84, 11.04], [6.83, 2.13, 10.38], [5.15, 1.62, 4.64], [4.22, 0.47, 8.2], [9.17, 10.62, 4.83], [6.86, 8.77, 8.92], [4.54, 6.47, 9.86], [9.5, 6.48, 1.12], [9.78, 3.64, 5.71], [6.76, 1.59, 1.58], [10.64, 8.22, 3.11], [9.1, 8.13, 10.3], [7.59, 4.87, 0.67], [3.15, 0.01, 5.73], [5.87, 6.62, 7.42], [10.85, 1.66, 3.87], [2.22, 8.67, 5.62], [1.77, 7.52, 8.3], [4.0, 2.58, 9.94], [6.82, 10.92, 3.53], [7.04, 6.48, 2.72], [8.22, 2.13, 4.48], [0.39, 10.45, 3.29], [0.35, 4.04, 3.6], [8.47, 7.76, 4.65], [4.56, 9.0, 10.2], [9.11, 2.89, 2.17], [4.82, 8.73, 4.48], [11.04, 9.58, 0.48], [0.49, 10.6, 5.71], [0.36, 6.35, 10.09], [8.4, 11.01, 10.25], [4.39, 6.39, 1.79], [5.57, 3.93, 2.94], [10.87, 6.2, 7.23], [7.89, 5.82, 9.38], [6.38, 7.2, 0.17], [5.7, 4.26, 8.59], [7.06, 4.05, 6.09], [0.29, 4.02, 0.21], [0.59, 3.88, 8.62], [10.45, 9.82, 8.47], [8.44, 3.6, 8.14], [8.53, 8.9, 2.05], [2.31, 7.53, 0.1], [9.23, 0.22, 1.89], [10.54, 8.5, 5.9], [4.34, 8.91, 1.68], [2.51, 1.3, 3.48], [1.56, 4.81, 6.23], [5.18, 4.18, 0.16], [2.98, 3.83, 4.11], [1.53, 5.83, 2.27], [1.15, 2.03, 5.93], [1.82, 1.46, 11.05], [0.51, 6.74, 4.76], [4.07, 8.84, 7.61], [6.74, 1.54, 6.97], [2.09, 10.32, 9.66], [9.59, 1.07, 6.96], [8.44, 6.31, 6.78], [10.42, 1.8, 10.16], [2.9, 4.76, 8.35], [3.77, 2.66, 6.76], [1.84, 1.79, 8.61], [8.31, 9.81, 7.14], [4.52, 0.33, 10.97], [5.58, 10.55, 6.18], [2.07, 8.47, 3.13]], "Ta": [[3.76, 7.78, 3.19], [3.03, 0.55, 9.74], [4.99, 1.08, 6.57], [8.38, 2.63, 6.58], [5.26, 7.9, 8.67], [7.16, 5.11, 7.63], [4.1, 2.55, 3.41], [9.84, 6.67, 5.64], [8.8, 7.13, 2.77], [8.06, 6.56, 11.03], [0.64, 8.82, 4.55], [4.23, 4.46, 9.7], [4.2, 7.79, 0.19], [10.23, 9.87, 2.05], [1.69, 5.28, 4.21], [3.81, 9.62, 5.93], [9.92, 3.43, 3.78], [1.27, 5.67, 0.4]], "Y": [[7.25, 9.53, 5.13], [8.65, 1.71, 0.07], [0.67, 8.72, 9.9]]}}, "density": {"method": "The volume that VASP's r²SCAN+rVV10 gave after the learned potential's quench.", "known_error": "It was 4% from the measured density (root mean square) in 45 oxide glasses and dense films.", "g_per_cm3": 6.32}, "thermal_conductivity": {"method": "Calculated by the harmonic theory of Allen and Feldman, in r²SCAN+rVV10 without spin, by our plane-wave PAW DFT code. That relaxed the cell's atoms again at its volume, to 0.003 eV/Å, and found its force constants by perturbation theory, at 500 eV and Γ. They were interpolated to 4×4×4 wavevectors, with the long-ranged forces of the Born charges. A mode's diffusivity sums its couplings to the others by the heat flux, and we gave that sum's delta function a Gaussian's standard deviation of 1.1 meV, which is four spacings of the lower half of the modes. The modes have Bose–Einstein statistics, and the structure is frozen at every temperature. Anharmonicity, the long free paths of sound waves, any electrons' heat and a film's interfaces are left out.", "known_error": "It usually reads low, and it failed its check on films. For about 55 bulk oxide glasses at room temperature, it gave a median 0.8 of the measured value, and 0.65 to 1.1 for eight in ten. About a quarter of those were measured as diffusivities, which we multiplied by our own heat capacities. For 19 oxide and nitride films the median was 0.8 too, but that range was 0.5 to 1.6, and it predicted the changes between one laboratory's films no better than assuming none. In–Zn and In–Ga–Zn oxides read 0.45 to 0.75, and no oxide of Hf or Zr could be checked. Other temperatures are nearly unchecked, and the cold values can be much lower still, as Si₃N₄'s was at 100 K.", "at_300_k_w_per_m_k": 0.65, "along_x_y_and_z_at_300_k_w_per_m_k": [0.645, 0.638, 0.667], "by_temperature_w_per_m_k": {"100 K": 0.344, "150 K": 0.459, "200 K": 0.542, "250 K": 0.604, "300 K": 0.65, "400 K": 0.712, "500 K": 0.748, "600 K": 0.771}}, "dielectric_response": {"method": "Perturbation theory in r²SCAN+rVV10 by our DFT code, on a shifted 2×2×2 mesh, with the ions' part from the harmonic modes at Γ. One soft mode can dominate that part in a cell.", "known_error": "These weren't themselves checked against measurements. In 356 oxide cells both constants were a median 2% above those of a method in VASP, whose static constant erred by about 25% against measured oxides. That one was 1.6 to 1.8 times too high for five of nine films with much La or Zr, and only 0.4 to 0.6 of the four highest measured constants, those of Nb₂O₅, SrTa₂O₆, LaLuO₃ and a bismuth borate.", "electronic_dielectric_constant": 4.24, "static_dielectric_constant": 21.2, "mean_born_charges_e": {"Nb": 5.68, "O": -2.45, "Ta": 6.21, "Y": 4.47}}, "run_times": ["r²SCAN+rVV10 relaxation, perturbation theory with a field and Allen–Feldman sums in our DFT code (102 atoms): 814 s on 16 vCPUs (Intel Xeon)."]}